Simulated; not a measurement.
{"film": "amorphous In–Ga oxide (In:Ga = 2:1)", "defect": "an oxygen vacancy", "method": "Plane-wave PAW DFT in VASP 6.6.1, with the potentials In_d, Ga_d_GW, Zn, O and H, at 450 eV, in a periodic amorphous cell of about 72 metal atoms, made self-consistent at the one k-point (¼, ¼, ¼). Each run begins with a rough one in PBEsol, which in a charged cell gives a BRMIX warning, as it starts from neutral atoms. Every run is a single point at a structure that r²SCAN relaxed in our DFT code, in a cell that a learned potential had quenched. A defect's structure is a minimum from a search about one site. It needn't be the lowest there, nor its charge the stable one. The cell has one defect for about 100 O, and a uniform background cancels any charge. Its O are matched to the perfect film's by the least movement, which also names any vacant site, and a distance from the defect is from the nearest of that site and its H. r²SCAN and LAK are meta-GGAs, and HSE06 is a screened hybrid. A quadrupole coupling, as NMR sees it, is C_Q = eQV_zz/h, where V_zz is the largest principal value in size of the electric field gradient at the nucleus, with the atoms at rest and no spin. η is that tensor's asymmetry, from 0 to 1, and near 1 the sign of C_Q means little. Q is 2.85783 for ²H, −25.58 for ¹⁷O, 772 for ¹¹⁵In, 107 for ⁷¹Ga and 122 for ⁶⁷Zn, in mb (Pyykkö, Mol. Phys. 116, 1328, 2018), the last good to 8%. The cores are frozen, so their polarisation is left out. The atoms described are any H, any hydroxyl's O, the nearest metal to any H on metal and, where electrons are trapped, the nearby metal or pair of metals whose spheres gain most s electrons in r²SCAN. Beside an H, those must also match the metals that hold the electrons in our DFT code. If that leaves no O or no metal, the most changed one is added, which is that within 4 Å whose 1s level the defect moves most, up or down. In, Ga and Zn count as bonded to O within 2.65, 2.35 and 2.5 Å, and to H within 2.45, 2.2 and 2.25, and H to O within 1.3.", "film's_making": "The film is modelled by 8 cubic, periodic and stoichiometric cells of 180 atoms, with no surface and no hydrogen of their own. A learned potential cooled each from a melt, at 10 K/ps from 1,900 to 700 K, at no pressure. r²SCAN relaxed the cells to zero pressure, though a cube keeps a shear stress of about 1 GPa, and aged them: it put a vacancy (neutral, and +2) or a proton at each O, or a hydride beside each metal atom, relaxed, undid that and relaxed again, and kept any form that was over 0.04 eV lower with no O–O or metal–metal bond. A wider search can still find lower ones. A sputtered or ALD film isn't made so, and its structure may differ.", "known_errors": "Against PySCF's r²SCAN with all electrons in 11 small molecules, the gradients at In, Ga and Zn were on average 10 to 12% too small with the usual potentials, and 2 to 4% with semicore ones, which free the next s and p shells. With either they were about 4% too small at O, and 3% too large at H. In four cells of amorphous InGaZnO₄, semicore potentials raised In's by 10%, Ga's by 9% and Zn's by 4%. No value here is corrected for that. In five defects' cells with the usual potentials, a cutoff of 600 eV or four k-points moved an element's in r²SCAN by under 1% on average. No larger cell was tried, and no second code has repeated a film.", "lab_check": "Against seven measured couplings of Zn, Ga and O in crystalline oxides and hydroxides, r²SCAN's median miss was 20%, which misses our bar of 15%, LAK's 20% and HSE06's 18%. r²SCAN's were 20 to 26% too small at three Ga, 43% at the one Zn, and up to 17% too large at three O. With semicore potentials, which we tried afterwards, its median miss was 18%. We found none at In or H, or in a film.", "series": "Quadrupole couplings: oxygen vacancies in amorphous In–Ga oxide (In:Ga = 2:1)", "cell": {"name": "cell 1, site 125", "atoms_with_no_defect": "In48 Ga24 O108", "side_Å": 13.25, "film's_density_g/cm³": 6.44}, "charge": "+2", "metals_about_the_vacant_site_in_the_perfect_film": "InGa2", "atoms_within_4_Å_of_the_defect_or_described_below,_by_their_numbers_in_this_cell,_xyz_in_Å": "the vacant site: 0.00 0.00 0.00; O 168: 1.00 -0.27 -1.76; Ga 67: 0.81 0.79 2.03; Ga 54: -0.02 -1.86 -1.46; In 45: -0.72 1.10 -2.05; O 123: -1.50 -0.90 -2.03; O 98: 0.73 -2.60 0.03; O 178: -0.54 2.61 -0.64; O 162: 2.19 -0.36 1.61; O 145: -0.77 1.97 1.82; Ga 66: -2.09 2.26 0.48; Ga 57: 2.31 -2.00 0.71; O 173: -2.72 1.25 -0.99; In 21: -3.40 -0.66 -0.25; Ga 62: 2.50 0.65 -2.33; O 93: 0.05 0.14 3.59; O 114: 2.59 2.21 -1.33; O 141: -3.15 0.82 1.65; O 118: -2.64 -2.56 -0.03; O 74: 1.82 2.25 2.36", "about_this_form": ["This form is a minimum in r²SCAN, but not in HSE06. Relaxing it in HSE06 in our DFT code led to another structure, with a move of 0.7 Å. All values here, HSE06's included, are at r²SCAN's structure.", "The perfect film here is a lower form of the cell, to which the search for this defect led.", "The film doesn't go back once this defect is undone, so its changes include a lasting rearrangement."], "nuclei": [{"nucleus": "¹⁷O of atom 145", "is": "the most changed O within 4 Å", "neighbours_(and_how_many_O_each_metal_has)": "Ga at 1.90 Å (5 O), Ga at 1.99 Å (4 O), In at 2.13 Å (6 O), In at 2.43 Å (6 O)", "from_the_defect_Å": 2.79, "in_the_perfect_film": "Ga at 1.80 Å (4 O), In at 2.05 Å (6 O), In at 2.11 Å (6 O)", "moved_from_there_Å": 0.68, "in_the_perfect_film_in_r²SCAN": {"C_Q_MHz": 4.96, "η": 0.18}, "C_Q_MHz": {"r²SCAN": -3.2, "LAK": -3.23, "HSE06": -3.15}, "η": {"r²SCAN": 0.42, "LAK": 0.42, "HSE06": 0.42}}, {"nucleus": "⁷¹Ga of atom 67", "is": "the most changed metal within 4 Å", "neighbours": "O at 1.81, 1.85, 1.85 and 1.99 Å; nearest metal In at 3.05 Å", "from_the_defect_Å": 2.32, "in_the_perfect_film": "O at 1.83, 1.86, 1.87 and 1.92 Å; nearest metal Ga at 3.22 Å", "moved_from_there_Å": 0.56, "in_the_perfect_film_in_r²SCAN": {"C_Q_MHz": -15.4, "η": 0.24}, "C_Q_MHz": {"r²SCAN": 30.8, "LAK": 30.7, "HSE06": 31.9}, "η": {"r²SCAN": 0.18, "LAK": 0.18, "HSE06": 0.16}}], "other_atoms_within_4_Å": {"columns": "the atom (and its neighbours), its distance from the defect in Å, C_Q in MHz in the perfect film in r²SCAN, the same here in r²SCAN, LAK and HSE06, and η here in r²SCAN", "rows": ["O 168 (InGa2, was In2Ga) 2.04 3.62 5.08 4.71 5.30 0.68", "Ga 54 (4 O, was 5 O) 2.36 -23.1 42.6 42.7 44.0 0.40", "In 45 (5 O, was 6 O) 2.43 396 219 218 232 0.39", "O 123 (In3Ga) 2.69 1.97 -3.10 -2.99 3.25 0.99", "O 98 (InGa2) 2.70 5.46 4.53 4.14 4.79 0.51", "O 178 (In2Ga) 2.74 6.37 5.77 5.38 6.04 0.38", "O 162 (InGa2) 2.75 5.23 6.14 5.75 6.38 0.56", "Ga 66 (5 O, was 4 O) 3.11 23.4 12.3 12.5 12.6 0.69", "Ga 57 (4 O) 3.14 -9.2 -7.2 -7.3 -7.6 0.66", "O 173 (In3Ga) 3.15 2.81 2.24 2.12 2.32 0.80", "In 21 (6 O, was 5 O) 3.48 165 -197 -194 -207 0.33", "Ga 62 (4 O) 3.48 26.1 18.6 18.5 19.3 0.40", "O 93 (In3Ga) 3.59 -2.26 3.07 2.89 3.16 0.35", "O 114 (In2Ga) 3.65 5.20 -4.90 4.65 -5.13 1.00", "O 141 (In2Ga2, was In2Ga) 3.65 5.43 3.71 3.44 3.92 0.48", "O 118 (In2Ga, was InGa2) 3.68 4.77 5.90 5.47 6.17 0.58", "O 74 (In2Ga) 3.74 4.51 3.12 2.96 3.24 0.27"]}, "run_times": ["r²SCAN ground state, with core levels and field gradients, in VASP, 2 runs (179 to 180 atoms): 625 to 1,116 s each on 16 vCPUs (AMD EPYC).", "LAK ground state, with core levels and field gradients, in VASP (179 atoms): 1,140 s on 16 vCPUs (AMD EPYC).", "HSE06 ground state, with core levels and field gradients, in VASP (179 atoms): 3,599 s on 16 vCPUs (AMD EPYC)."]}